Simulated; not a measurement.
{"formula": "Zr4NbPd3", "space_group": "P4/mmm", "property": "electric field gradients and quadrupole couplings", "method": {"name": "r²SCAN", "program": "our DFT code", "known_error": "In our tests on 74 crystals, none a known magnet or with a U, 83 quadrupole couplings lay typically 10% from the measured ones, but small ones can be far off, and in four salts with nearly degenerate d orbitals Fe's Mössbauer splittings were mostly 1.6 to 3 times too large."}, "notes": ["The gradients are for atoms at rest. Vzz is the tensor's principal value of largest size. A coupling is the size of eQVzz/h, for the isotope's tabulated quadrupole moment Q (Stone, IAEA, INDC(NDS)-0833, 2021). A site's number counts its element's sites in the structure's order.", "The gradients are those of the magnetic state, whose order, uneven filling of the orbitals or slight distortion can give a site a gradient or an asymmetry that the structure's symmetry forbids. Where it makes a site's atoms differ, the largest is given. An NQR line leaves out the hyperfine field of that order, which would split it."], "caution": "Some of these results are doubtful; see the notes after them.", "structure": {"cell": {"a": 3.439, "c": 12.82}, "sites": [["Zr", "2g", 0, 0, 0.1289], ["Zr", "2g", 0, 0, 0.3802], ["Nb", "1c", 0.5, 0.5, 0], ["Pd", "1d", 0.5, 0.5, 0.5], ["Pd", "2h", 0.5, 0.5, 0.2611]], "relaxed_in": "r²SCAN", "starting_structure": "a calculated one from the Alexandria database"}, "values": {"sites": {"Zr1": {"Vzz_1e21_V_per_m2": 2.78, "asymmetry": 0.0, "isotope": "91Zr", "quadrupole_coupling_size_MHz": 11.8, "highest_NQR_line_MHz": 3.55}, "Zr2": {"Vzz_1e21_V_per_m2": 2.85, "asymmetry": 0.04, "isotope": "91Zr", "quadrupole_coupling_size_MHz": 12.1, "highest_NQR_line_MHz": 3.63}, "Nb": {"Vzz_1e21_V_per_m2": 9.24, "asymmetry": 0.0, "Vzz_axis": "along c", "isotope": "93Nb", "quadrupole_coupling_size_MHz": 71.5, "highest_NQR_line_MHz": 11.9}, "Pd1": {"Vzz_1e21_V_per_m2": -3.71, "asymmetry": 0.13, "isotope": "105Pd", "quadrupole_coupling_size_MHz": 59.3, "highest_NQR_line_MHz": 17.7}, "Pd2": {"Vzz_1e21_V_per_m2": -6.57, "asymmetry": 0.01, "isotope": "105Pd", "quadrupole_coupling_size_MHz": 105, "highest_NQR_line_MHz": 31.4}}}, "ground_state": {"method": "r²SCAN", "program": "our DFT code", "energy_above_hull_meV_per_atom": 91, "magnetic_order": "antiferromagnetic"}, "notes_on_the_results": {"notes": ["By Löwdin's projections, Nb's d orbitals hold 4.51 electrons, and dxy + dx²−y² − (dxz + dyz)/2 − dz² is −0.02, with z along the axis of Vzz. These counts move charge from anions to cations, so they compare only between sites with like neighbours, and to about 0.03 electron. A positive imbalance makes Vzz more positive, but uneven p orbitals, which aren't counted, often outweigh it.", "The gradient at Pd1 and Pd2 is what is left of large parts that cancel. In our repeats of gradients over 0.3 × 10²¹ V/m² that passed our other checks, our DFT code's and VASP's sizes differed by over a quarter at 3 of 36 sites of Pd and 12 of 55 of Pt.", "At Zr1, Zr2, Pd1 and Pd2, a coarser mesh of k-points may change the gradient by up to a quarter, or by 0.04 × 10²¹ V/m² where it is small.", "The remaining notes are on the crystal's structure and ground state.", "DFT often gives a metal weak moments that the real one lacks, so this one's may not be real."]}, "run_times": {"this_property": ["Our DFT code, r²SCAN single point with electric field gradients, 2 runs (16 atoms, spin-polarised): 38 s (288 k-points) and 68 s (672 k-points) on 16 vCPUs (AMD EPYC).", "Our DFT code, r²SCAN single point (16 atoms, 288 k-points, spin-polarised): 55 s on 16 vCPUs (AMD EPYC).", "Together these used 43 vCPU-minutes."]}}